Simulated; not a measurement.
{"formula": "Ta2FePtSn2", "space_group": "I-42d", "property": "phonon spectrum", "method": {"name": "harmonic phonons by finite displacements in r²SCAN", "program": "The DFT code for the forces and phonopy 4.13 for the interpolation, with our own scripts for the force constants and sums", "known_error": "In our tests of r²SCAN on insulators without moments, the highest optical frequency at Γ, without any longitudinal shift, was typically 1.3% from the measured one (91 crystals) and the entropy at 298 K 1.2% (62), with nine in ten within about 6 and 4%, but one soft polar mode was 30% too low."}, "notes": ["The force constants are from frozen waves at 4 distinct wavevectors, on a superlattice that is at least 12 Å across.", "The LO–TO splitting is from Born charges and ε∞ found by perturbation theory with r²SCAN.", "The optical frequencies at Γ are without the shift of the longitudinal modes.", "The sums over the modes are given whether or not the crystal survives to each temperature, and leave out anharmonicity and thermal expansion.", "An instability between the calculated wavevectors could be missed, as could a weak one to a uniform strain.", "The Debye temperature is that of a Debye spectrum with the same mean frequency, and can lie far from the usual one, which rests on the sound waves.", "The dispersion's lines are in the reciprocal axes of the conventional cell, and run from Γ up to the wave that doubles the primitive cell. A point with * is interpolated, which is least sure for the lowest branches, and can make a real mode imaginary. At ζ = 0 the longitudinal modes have their shift for that direction.", "Wavevectors q are in the reciprocal axes of the conventional cell.", "The values leave out spin–orbit coupling.", "The remaining notes are on the crystal's structure and ground state.", "r²SCAN puts the magnetic metals Cr, Fe and Co too low in energy beside many of their compounds, so one that has been made can seem unstable, most of all where that element is among its competing phases.", "In an intermetallic compound, boride, carbide or silicide of a transition metal, the gap in r²SCAN can be too wide as well as too narrow."], "caution": "The crystal's structure or ground state is in some doubt; see the notes after the results.", "values": {"has_imaginary_modes": false, "highest_frequency_cm-1": 318, "optical_frequencies_at_gamma_cm-1": [97, 98, 98, 99, 103, 108, 109, 125, 125, 131, 135, 139, 139, 149, 149, 168, 168, 171, 190, 190, 198, 207, 207, 209, 211, 215, 215, 253, 257, 257, 280, 280, 288], "highest_longitudinal_frequency_at_gamma_cm-1": 318, "frequencies_at_zone_boundary_cm-1": {"q = (0, 0, 1)": [60, 60, 67, 67, 97, 97, 101, 101, 104, 104, 120, 120, 136, 136, 138, 138, 156, 156, 162, 162, 174, 174, 200, 200, 208, 208, 209, 209, 214, 214, 249, 249, 295, 295, 298, 298], "q = (1/2, 0, 1/2)": [65, 71, 79, 80, 94, 99, 106, 113, 116, 121, 122, 132, 135, 138, 139, 143, 148, 158, 160, 165, 175, 182, 183, 196, 199, 199, 206, 208, 213, 214, 255, 257, 267, 277, 284, 316], "q = (1/2, 1/2, 0)": [81, 81, 92, 92, 95, 95, 102, 102, 132, 132, 138, 138, 142, 142, 146, 146, 154, 154, 162, 162, 174, 174, 183, 183, 197, 197, 200, 200, 208, 208, 254, 254, 280, 280, 289, 289]}, "dispersion_cm-1": {"(ζ, 0, 0)": {"ζ = 0": [0, 0, 0, 97, 98, 99, 99, 103, 108, 109, 125, 126, 131, 135, 139, 144, 149, 149, 168, 171, 171, 190, 192, 198, 207, 208, 209, 211, 215, 215, 253, 257, 263, 280, 288, 318], "ζ = 1/2*": [60, 64, 87, 88, 93, 94, 105, 106, 114, 121, 130, 134, 136, 140, 141, 145, 151, 152, 160, 162, 171, 180, 184, 197, 199, 200, 202, 210, 213, 215, 251, 258, 268, 281, 282, 315], "ζ = 1": [60, 60, 67, 67, 97, 97, 101, 101, 104, 104, 120, 120, 136, 136, 138, 138, 156, 156, 162, 162, 174, 174, 200, 200, 208, 208, 209, 209, 214, 214, 249, 249, 295, 295, 298, 298]}, "(ζ, ζ, 0)": {"ζ = 0": [0, 0, 0, 97, 98, 99, 99, 103, 108, 109, 125, 126, 131, 135, 139, 144, 149, 149, 168, 171, 171, 190, 192, 198, 207, 208, 209, 211, 215, 215, 253, 257, 263, 280, 288, 318], "ζ = 1/4*": [47, 48, 85, 95, 101, 103, 104, 106, 114, 117, 120, 125, 134, 137, 139, 147, 151, 156, 167, 167, 178, 180, 185, 195, 200, 202, 205, 205, 213, 214, 251, 258, 272, 278, 287, 307], "ζ = 1/2": [81, 81, 92, 92, 95, 95, 102, 102, 132, 132, 138, 138, 142, 142, 146, 146, 154, 154, 162, 162, 174, 174, 183, 183, 197, 197, 200, 200, 208, 208, 254, 254, 280, 280, 289, 289]}, "(0, 0, ζ)": {"ζ = 0": [0, 0, 0, 97, 98, 98, 101, 103, 108, 109, 125, 125, 135, 136, 139, 139, 149, 149, 168, 168, 174, 190, 190, 198, 207, 207, 211, 211, 215, 215, 257, 257, 280, 280, 288, 301], "ζ = 1/2*": [35, 35, 65, 85, 85, 99, 101, 104, 106, 114, 114, 116, 135, 135, 135, 140, 154, 154, 167, 172, 172, 185, 197, 197, 207, 207, 209, 210, 214, 215, 252, 252, 289, 289, 292, 301], "ζ = 1": [60, 60, 67, 67, 97, 97, 101, 101, 104, 104, 120, 120, 136, 136, 138, 138, 156, 156, 162, 162, 174, 174, 200, 200, 208, 208, 209, 209, 214, 214, 249, 249, 295, 295, 298, 298]}}, "density_of_states": {"bin_width_cm-1": 20, "percent_of_modes": [0, 1, 2, 4, 10, 11, 11, 12, 10, 9, 14, 0, 6, 4, 5, 2]}, "mean_frequency_cm-1": 167, "mean_frequency_by_element_cm-1": {"Ta": 138, "Fe": 257, "Pt": 140, "Sn": 164}, "debye_temperature_of_the_mean_frequency_K": 320, "widest_gap_cm-1": 34, "branch_groups": [{"branches": 30, "range_cm-1": [0, 215], "kinetic_energy_percent": {"Ta": 39, "Sn": 38, "Pt": 20}}, {"branches": 6, "range_cm-1": [249, 318], "kinetic_energy_percent": {"Fe": 87}}], "zero_point_energy_meV_per_atom": 31.0, "vibrational_free_energy_meV_per_atom": {"50 K": 31, "100 K": 27, "200 K": 9, "298 K": -21, "600 K": -154, "1000 K": -390}, "vibrational_entropy_J_per_K_mol_atoms": {"50 K": 2.9, "100 K": 10.7, "200 K": 24.1, "298 K": 33.2, "600 K": 50.1, "1000 K": 62.7}, "isochoric_heat_capacity_J_per_K_mol_atoms": {"50 K": 6.8, "100 K": 15.8, "200 K": 21.9, "298 K": 23.5, "600 K": 24.6, "1000 K": 24.8}, "isochoric_specific_heat_at_298_K_J_per_g_K": 0.166, "mean_on_site_force_constant_N_per_m": {"Ta": 225, "Fe": 228, "Pt": 251, "Sn": 206}, "rms_displacement_along_one_axis_at_298_K_Å": {"Ta": 0.058, "Fe": 0.06, "Pt": 0.058, "Sn": 0.062}, "rms_displacement_along_one_axis_at_0_K_Å": {"Ta": 0.028, "Fe": 0.036, "Pt": 0.027, "Sn": 0.032}, "rms_displacement_by_axis_at_298_K_Å": {"Ta": {"c": 0.058, "perpendicular to c": 0.058}, "Fe": {"c": 0.059, "perpendicular to c": 0.06}, "Pt": {"c": 0.058, "perpendicular to c": 0.058}, "Sn": {"c": 0.062, "perpendicular to c": 0.062}}}, "structure": {"cell": {"a": 6.107, "c": 12.094}, "sites": [["Ta", "8d", 0.2348, 0.25, 0.125], ["Fe", "4a", 0, 0, 0], ["Pt", "4b", 0, 0, 0.5], ["Sn", "8d", 0.7638, 0.25, 0.125]], "relaxed_in": "r²SCAN", "starting_structure": "a calculated one from the Open Quantum Materials Database"}, "ground_state": {"method": "r²SCAN", "program": "dft", "energy_above_hull_meV_per_atom": 9, "magnetic_order": "none"}, "notes_on_the_results": {"notes": ["The zone's boundary is listed only where a wave doubles the cell. The softest mode there has 43% of its kinetic energy on Ta, 30% on Sn and 21% on Pt, and moves the atoms mostly perpendicular to c.", "The remaining notes are on the crystal's structure and ground state.", "The crystal lies 9 meV per atom above another structure of this formula, one from our own calculations in space group R3m."]}, "run_times": {"this_property": ["r²SCAN single point (12 atoms, 128 k-points): 20 s on 4 vCPUs (AMD EPYC).", "r²SCAN single point, 47 runs: from 14 s (12 atoms, 128 k-points) to 45 s (24 atoms, 64 k-points) on 16 vCPUs (AMD EPYC), summing to 24 min.", "r²SCAN DFPT permittivity and Born charges with their ground state (12 atoms, 5×5×5 k-mesh, further k-points of its own for the field's response): 36 s on 16 vCPUs (AMD EPYC).", "phonopy, phonon spectrum and thermal properties from given force constants (12 atoms): 6 s on 4 vCPUs (Intel Xeon).", "phonopy, phonon density of states from given force constants (12 atoms): 3 s on 4 vCPUs (Intel Xeon).", "phonopy, phonon dispersion from given force constants (12 atoms): 2 s on 4 vCPUs (Intel Xeon).", "Together these used 6.7 vCPU-hours."]}}